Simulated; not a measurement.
{"formula": "ScHf5N3", "space_group": "C2/m", "property": "band gap", "method": {"name": "HSE06, without phonons or spin–orbit coupling", "program": "dft", "known_error": "In our tests HSE06 closed several narrow gaps, of up to 0.3 eV, and an optical one of 0.75 eV. A zero can also be false where the real crystal has a lower symmetry."}, "notes": ["The calculation keeps the crystal's symmetry, so it could miss a gap that needs orbitals or charges to order, or atoms to pair."], "values": {"band_gap_eV": 0.0}, "structure": {"cell": {"a": 9.977, "b": 7.504, "c": 8.219, "beta": 115.92}, "sites": [["Sc", "4i", 0.1009, 0, 0.3038], ["Hf", "4g", 0, 0.2947, 0], ["Hf", "4i", 0.2381, 0, 0.0332], ["Hf", "4i", 0.4328, 0, 0.6371], ["Hf", "8j", 0.1644, 0.2042, 0.6638], ["N", "2a", 0, 0, 0], ["N", "2c", 0, 0, 0.5], ["N", "4i", 0.3328, 0, 0.8314], ["N", "4i", 0.3334, 0, 0.3338]], "relaxed_in": "r²SCAN", "starting_structure": "a calculated one from the Alexandria database"}, "ground_state": {"method": "r²SCAN", "program": "dft", "energy_above_hull_meV_per_atom": 75, "band_gap_eV": 0.0, "band_gap_with_spin_orbit_eV": 0.0, "magnetic_order": "none"}, "run_times": {"this_property": ["HSE06 single point with band energies (18 atoms, 60 k-points, bands at 10 k-points): 14 min on 16 vCPUs (AMD EPYC)."]}}